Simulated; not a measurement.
{"formula": "PbS2", "space_group": "I4/mcm", "property": "Raman spectrum", "method": {"name": "harmonic modes at Γ, from force constants, Born charges and Raman tensors by perturbation theory in r²SCAN, with Placzek's formula for a powder's areas at 532 nm and 300 K, off resonance", "program": "The DFT code, with our own scripts for the modes, their symmetries and their areas", "known_error": "In our tests on 40 insulators, half of 110 measured Raman lines were met within 1.4%, and nine in ten within 7%."}, "notes": ["Strongest means of largest area. Widths aren't calculated, and a narrow line may stand taller.", "Only a few kinds of bond are examined in naming a mode's motion, so it may also stretch others.", "The vibrations are calculated without spin–orbit coupling, which can shift them with such heavy atoms.", "The remaining notes are on the crystal's structure and ground state.", "Without spin–orbit coupling, the gap in r²SCAN of a compound of Pb, Bi or Po can be far wider than the real one, as it is in PbTe and Bi₂Te₃.", "With spin–orbit coupling a gap in r²SCAN is usually too narrow, so it needn't be nearer the real one than the gap without."], "caution": "Some of these results are doubtful; see the notes after them.", "structure": {"cell": {"a": 6.153, "c": 7.552}, "sites": [["Pb", "4a", 0, 0, 0.25], ["S", "8h", 0.1194, 0.6194, 0]], "relaxed_in": "r²SCAN", "starting_structure": "a calculated one from the Materials Project"}, "values": {"lines_allowed_by_symmetry": 5, "strongest_line_cm-1": null, "strongest_line_percent_of_area": null, "strongest_line_efficiency_1e-9_per_cm_per_sr": null, "total_efficiency_1e-9_per_cm_per_sr": null, "lines": [{"frequency_cm-1": 42, "symmetry": "Eg", "area_percent_of_strongest": null, "kinetic_energy_and_motion": "Pb 98%"}, {"frequency_cm-1": 161, "symmetry": "Eg", "area_percent_of_strongest": null, "kinetic_energy_and_motion": "S 98%; turns S₂ groups"}, {"frequency_cm-1": 233, "symmetry": "B1g", "area_percent_of_strongest": null, "kinetic_energy_and_motion": "S 100%; turns S₂ groups"}, {"frequency_cm-1": 481, "symmetry": "A1g", "area_percent_of_strongest": null, "kinetic_energy_and_motion": "S 100%; stretches S–S"}, {"frequency_cm-1": 497, "symmetry": "B2g", "area_percent_of_strongest": null, "kinetic_energy_and_motion": "S 100%; stretches S–S"}], "optical_modes_by_where_symmetry_allows_them": {"Raman": "A1g + B1g + B2g + 2Eg", "infrared": "A2u + 2Eu", "neither Raman nor infrared": "2A2g + B1u"}, "mean_electronic_permittivity": 11.8}, "ground_state": {"method": "r²SCAN", "program": "dft", "energy_above_hull_meV_per_atom": 45, "magnetic_order": "none"}, "notes_on_the_results": {"notes": ["In r²SCAN the crystal has almost no gap, so any laser would be in resonance. So the lines' areas are unsettled, and nothing that rests on them counts as a value.", "Its lines under 50 cm⁻¹ aren't counted among the strongest, in the shares or in the efficiencies. They lie close to the laser's own line, and their areas go nearly as the inverse square of an unsure frequency. As calculated, and in percent of the strongest line above 50 cm⁻¹, the area is under 1 at 42 cm⁻¹.", "By the unsettled areas, the line of largest area above 50 cm⁻¹, at 233 cm⁻¹ and of symmetry B1g, has an efficiency of 3537 × 10⁻⁹ per cm and steradian, and 38% of the area of all the lines above 50 cm⁻¹. Together, they have 9316 × 10⁻⁹ per cm and steradian.", "The line at 161 cm⁻¹ is 91% as strong as the strongest, so a small error could make them change places.", "With a least direct gap of only 1.04 eV in r²SCAN, the Raman strengths are rough, and in our test a gap of 1.2 eV gave ZnO the wrong strongest line. They grow fast as a gap narrows, so any error in the gap shows in them, and a laser of 2.33 eV that is near the real gap, or above it, gives other strengths, by resonance.", "A separate calculation of its harmonic spectrum, by frozen waves, found no imaginary mode at its own wavevectors."]}, "run_times": {"this_property": ["r²SCAN DFPT Γ-point phonons, permittivity and Born charges with their ground state (6 atoms, 144 k-points, 8×8×8 k-mesh for the density and further k-points of its own for the field's response): 34 s on 16 vCPUs (AMD EPYC).", "r²SCAN DFPT Γ-point phonons with their ground state (6 atoms, 9×9×9 k-mesh): 28 s on 16 vCPUs (AMD EPYC).", "r²SCAN DFPT Raman tensors and χ⁽²⁾ with their ground state (6 atoms, 4×4×4 k-mesh, 12×12×12 k-mesh for the density and further k-points of its own for the field's response): 87 s on 16 vCPUs (AMD EPYC).", "Together these used 40 vCPU-minutes."]}}